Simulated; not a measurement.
{"reaction": "Zr(NMe2)3(OtBu) → Zr(NMe2)3 + OtBu", "what": "Loss of OtBu from (tert-butoxo)tris(dimethylamido)zirconium as a radical, in the gas", "ligands": {"NMe2": "dimethylamido", "OtBu": "tert-butoxo"}, "about": "Each species is calculated as one uncharged molecule in vacuum, in its lowest form found, whatever its form in a real solid, liquid or vapour. Molecules are chosen to fill series, and some have never been made.", "series": ["Loss of OtBu from M(NMe2)3(OtBu) as a radical, in the gas", "Loss of X from Zr(NMe2)3X as a radical, in the gas", "Loss of OtBu from Zr(OtBu)Z3 as a radical, in the gas"], "method": {"program": "The DFT code, in Gaussian basis sets, with all electrons and scalar relativity (X2C).", "structures": "Shapes, conformers and spins were searched with the learned potential OrbMol-v2. The lowest few of each spin were then relaxed in PBE0-D3(BJ), which also gave the harmonic vibrations. That used x2c-TZVPPall on C and H, and the energies' basis on other atoms.", "energies": "Single points on those structures, each with a search for lower electronic states, in x2c-TZVPPall (quadruple zeta from K on) with added diffuse functions, and with no counterpoise correction. Open shells are unrestricted, and so is a singlet where that lowers it. Each species has the spin that is lowest in ωB97M-V, which is the main method. ωB97M(2) is a double hybrid. Its second-order term can fail badly for a partly filled d shell, above all in the first row.", "CCSD(T)": "On restricted Hartree–Fock orbitals, in x2c-TZVPPall, plus MP2's change on going to x2c-QZVPPall with added diffuse functions. Hf to Hg instead have cc-pwCVTZ-PP and cc-pwCVQZ-PP, with core potentials. The valence is correlated, with any shells just under it, and the rest is frozen. It isn't extrapolated to a complete basis.", "thermal_terms": "An ideal gas at 1 bar, of rigid rotors with PBE0-D3(BJ)'s unscaled harmonic vibrations. The entropy of modes under about 100 cm⁻¹ is damped by Grimme's formula. Only one conformer counts, so entropies and free energies of floppy molecules are rough. All the methods share these terms, and the spin–orbit shift.", "charges_and_bond_orders": "Intrinsic charges and spin populations come from the DFT code's own form of intrinsic atomic orbitals, and bond orders are Wiberg–Mayer indices in similar orbitals.", "spin_orbit_coupling": "Its shift is that of self-consistent two-component PBE0, in a triple-zeta basis with spin–orbit core potentials on heavy atoms. A light degenerate radical has its first-order lowering instead, and a free F, Cl or Br atom has its hydride's shift plus that lowering (an atom's from the DFT code's built-in PBE atom)."}, "check_against_measurements": "This reaction counts as unchecked, as the check had too few cases like it. On 30 measured transition metals' bond enthalpies (nearly all to F, Cl or methyl, and none of them to Zr or Hf), ωB97M-V is off by a mean of 18 kJ/mol (4.8%), and passes the marks that were set beforehand.", "check_of_the_search": "Of 139 random reactions that were searched again, with 2.5 times the effort and other random starts, 0 of 263 species and 2 of 32 saddles came out over 4 kJ/mol lower. The largest fall in a barrier was 41 kJ/mol (13%). The reaction enthalpies moved by a mean of 0.1 kJ/mol (0.04%). That leaves out 1 whose repeat hadn't ended.", "products_less_reactants": {"enthalpy_at_298_K_kJ_per_mol": {"ωB97M-V": 496.0, "PBE0-D3(BJ)": 472.9, "r²SCAN-D4": 467.6, "ωB97M(2)": 498.8, "CCSD(T)": 500.9}, "agreement": "The 5 values agree on its sign. They span 33 kJ/mol, or 7% of ωB97M-V's.", "its_parts_kJ_per_mol": {"ωB97M-V electronic energy": 504.4, "spin–orbit shift": -0.8, "PBE0-D3(BJ) zero-point energy": -6.9, "heating to 298 K": -0.6}, "PBE0-D3(BJ)_entropy_at_298_K_J_per_mol_K": 176, "ωB97M-V_Gibbs_energy_at_1_bar_kJ_per_mol": {"298 K": 444, "500 K": 404, "700 K": 364}, "D3(BJ)_dispersion's_part_of_PBE0's_value_kJ_per_mol": 20.3}, "the_broken_bond_in_PBE0-D3(BJ)": {"ligand": "OtBu", "distances_Å": {"Zr–O": 1.941}, "bond_order": 0.93, "relaxed_force_constant_N_per_m": 342, "ligand's_intrinsic_charge_e": -0.4, "ligand's_Bader_charge_e": -0.67, "electronic_energy_to_part_the_unrelaxed_fragments_kJ_per_mol": 511, "their_relaxation_afterwards_kJ_per_mol": {"the rest": -24, "the ligand": -5}}, "ceilings_on_the_rate": {"method": "A rough ceiling, as no path was searched: the equilibrium constant, times the rate at which the two products would rejoin if every collision of hard spheres 5 Å across did so, and at most kT/h. A barrier to rejoining, a change of spin or the need to line up makes the real rate lower, perhaps by powers of ten. It's the forward rate alone, in the high-pressure limit, so a small molecule at a reactor's pressure can be far slower, and a surface far faster. The rates aren't checked against measurements, and an error of 10 kJ/mol changes one 8-fold at 300 °C. The methods share their entropies, whose error can be tenfold too, and isn't in the spread.", "200 °C": {"log10_of_the_rate_per_s": {"ωB97M-V": -35.5, "PBE0-D3(BJ)": -32.9, "r²SCAN-D4": -32.3, "ωB97M(2)": -35.8, "CCSD(T)": -36.0}, "spread_across_methods_in_powers_of_ten": 3.7, "in_ωB97M-V": {"set_by": "the products' parting", "ΔH_kJ_per_mol": 494, "log10_of_the_prefactor_of_exp(−ΔH/RT)_per_s": 19.1}}, "300 °C": {"log10_of_the_rate_per_s": {"ωB97M-V": -25.8, "PBE0-D3(BJ)": -23.7, "r²SCAN-D4": -23.2, "ωB97M(2)": -26.1, "CCSD(T)": -26.3}, "spread_across_methods_in_powers_of_ten": 3.0, "in_ωB97M-V": {"set_by": "the products' parting", "ΔH_kJ_per_mol": 493, "log10_of_the_prefactor_of_exp(−ΔH/RT)_per_s": 19.1}}, "400 °C": {"log10_of_the_rate_per_s": {"ωB97M-V": -19.1, "PBE0-D3(BJ)": -17.3, "r²SCAN-D4": -16.8, "ωB97M(2)": -19.3, "CCSD(T)": -19.4}, "spread_across_methods_in_powers_of_ten": 2.6, "in_ωB97M-V": {"set_by": "the products' parting", "ΔH_kJ_per_mol": 492, "log10_of_the_prefactor_of_exp(−ΔH/RT)_per_s": 19.1}}}, "species": [{"species": "Zr(NMe2)3(OtBu)", "name": "(tert-butoxo)tris(dimethylamido)zirconium", "formula": "C10H27N3OZr", "spin": "singlet", "starts_relaxed": {"by the learned potential": 40, "by DFT, until clearly higher": 2}, "in_PBE0-D3(BJ)": {"bonds_to_the_centre": [{"ligand": "NMe2", "count": 3, "distances_Å": {"Zr–N": 2.046}, "bond_order": 0.95, "relaxed_force_constant_N_per_m": 281, "ligand's_intrinsic_charge_e": -0.34}, {"ligand": "OtBu", "count": 1, "distances_Å": {"Zr–O": 1.941}, "bond_order": 0.93, "relaxed_force_constant_N_per_m": 342, "ligand's_intrinsic_charge_e": -0.4}], "angles_degrees": {"N–Zr–N": [107, 108], "N–Zr–O": [111]}, "centre's_charge_e": {"intrinsic": 1.43, "Bader": 2.45}, "dipole_moment_D": 0.48, "highest_filled_level_eV": -5.86, "orbital_gap_eV": 5.53, "zero_point_energy_kJ_per_mol": 967.5, "entropy_at_298_K_J_per_mol_K": 673, "strongest_harmonic_infrared_bands_[cm⁻¹,km/mol]": [[985, 390], [1074, 263], [1238, 369], [2962, 717], [2996, 295]], "atoms_Å": "Zr 0.000 0.000 0.000; C -1.029 2.121 -2.131; N -1.283 1.164 -1.089; C -2.691 0.942 -0.873; H -1.466 1.809 -3.092; H -1.456 3.106 -1.891; H 0.045 2.251 -2.277; H -3.207 1.861 -0.557; H -2.856 0.195 -0.087; H -3.198 0.575 -1.778; C 0.605 -0.138 2.928; N 0.003 0.702 1.922; C -0.598 1.884 2.480; H -0.124 -0.469 3.683; H 1.037 -1.040 2.480; H 1.417 0.379 3.461; H -1.058 2.486 1.694; H 0.145 2.514 2.993; H -1.376 1.640 3.219; C 3.032 0.930 -0.218; N 1.877 0.272 -0.767; C 2.155 -0.377 -2.024; H 2.787 1.395 0.739; H 3.407 1.718 -0.888; H 3.863 0.229 -0.052; H 1.263 -0.884 -2.411; H 2.476 0.341 -2.794; H 2.945 -1.137 -1.934; C -2.423 -3.280 -0.214; C -0.902 -3.212 -0.153; C -0.293 -3.802 -1.419; C -0.386 -3.947 1.077; O -0.521 -1.869 -0.060; H -2.770 -4.313 -0.292; H -2.854 -2.838 0.686; H -2.788 -2.725 -1.080; H -0.558 -4.854 -1.534; H 0.795 -3.721 -1.384; H -0.651 -3.258 -2.296; H -0.663 -5.003 1.053; H -0.801 -3.500 1.982; H 0.703 -3.878 1.126"}}, {"species": "Zr(NMe2)3", "name": "tris(dimethylamido)zirconium", "formula": "C6H18N3Zr", "spin": "doublet", "⟨S²⟩_in_ωB97M-V": 0.752, "starts_relaxed": {"by the learned potential": 32, "by DFT, until clearly higher": 1}, "in_PBE0-D3(BJ)": {"bonds_to_the_centre": [{"ligand": "NMe2", "count": 3, "distances_Å": {"Zr–N": 2.038}, "bond_order": 1.01, "relaxed_force_constant_N_per_m": 280, "ligand's_intrinsic_charge_e": -0.32}], "angles_degrees": {"N–Zr–N": [120]}, "centre's_charge_e": {"intrinsic": 0.97, "Bader": 1.82}, "centre's_intrinsic_spin_population": 1.06, "dipole_moment_D": 0.15, "highest_filled_level_eV": -3.89, "orbital_gap_eV": 3.01, "zero_point_energy_kJ_per_mol": 639.4, "entropy_at_298_K_J_per_mol_K": 526, "strongest_harmonic_infrared_bands_[cm⁻¹,km/mol]": [[549, 135], [982, 383], [1288, 153], [2968, 727], [3006, 228]], "atoms_Å": "Zr 0.000 0.000 0.000; C 1.768 2.464 -0.883; N 0.737 1.900 -0.054; C 0.171 2.877 0.843; H 2.158 1.722 -1.584; H 1.389 3.305 -1.481; H 2.613 2.841 -0.289; H 0.935 3.313 1.503; H -0.584 2.424 1.495; H -0.311 3.705 0.303; C -2.217 -1.719 1.071; N -1.838 -0.353 0.808; C -2.877 0.574 1.168; H -1.401 -2.409 0.830; H -3.095 -2.025 0.484; H -2.457 -1.877 2.132; H -3.108 0.536 2.243; H -2.591 1.600 0.924; H -3.810 0.362 0.627; C 2.380 -1.300 -1.291; N 0.989 -1.499 -0.965; C 0.509 -2.780 -1.409; H 2.557 -1.315 -2.376; H 3.017 -2.074 -0.840; H 2.740 -0.338 -0.911; H -0.555 -2.899 -1.192; H 0.632 -2.901 -2.495; H 1.046 -3.610 -0.926"}}, {"species": "OtBu", "name": "tert-butoxyl radical", "formula": "C4H9O", "smiles": "CC(C)(C)[O]", "spin": "doublet", "⟨S²⟩_in_ωB97M-V": 0.754}], "run_times": ["search over shapes, conformers and spins, with the learned potential OrbMol-v2, 3 runs (14 to 42 atoms): 17 to 708 s each on 4 vCPUs (AMD EPYC, Intel Xeon).", "PBE0-D3(BJ) relaxations and vibrations, in the DFT code, 2 runs (28 to 42 atoms): 262 to 959 s each on 16 vCPUs (AMD EPYC).", "single points in four functionals, with PBE0's charges and bond orders, in the DFT code, 2 runs (28 to 42 atoms): 202 to 381 s each on 16 vCPUs (AMD EPYC).", "PBE0-D3(BJ) relaxations and vibrations, in the DFT code (14 atoms): 50 s on 4 vCPUs (AMD EPYC).", "single points in four functionals, with PBE0's charges and bond orders, in the DFT code (14 atoms): 85 s on 4 vCPUs (AMD EPYC).", "PBE0 single points without and with spin–orbit coupling, in the DFT code (42 atoms): 39 s on 16 vCPUs (AMD EPYC).", "CCSD(T) in a triple-zeta basis, and MP2 in a quadruple-zeta one, in the DFT code, 2 runs (28 to 42 atoms): 113 to 163 s each on one H200.", "PBE0 single points without and with spin–orbit coupling, in the DFT code (28 atoms): 133 s on 8 vCPUs (AMD EPYC).", "PBE0 single points without and with spin–orbit coupling, in the DFT code (14 atoms): 50 s on 4 vCPUs (AMD EPYC).", "CCSD(T) in a triple-zeta basis, and MP2 in a quadruple-zeta one, in the DFT code (14 atoms): 158 s on 16 vCPUs (AMD EPYC).", "PBE0-D3(BJ) single points of the two unrelaxed fragments, in the DFT code (28 atoms): 36 s on 16 vCPUs (AMD EPYC)."]}